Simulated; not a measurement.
{"material": "amorphous Y₀.₇Ba₀.₃O₁.₃₅ on GaN", "family": "amorphous insulators on GaN and silicon carbide", "design": {"channel": "GaN", "host": "Y", "guest": "Ba", "share": 0.3, "nitrogen": 0}, "what": "one periodic stack of amorphous Y₀.₇Ba₀.₃O₁.₃₅ and GaN(0001), with two interfaces", "formula": "Ba13Ga120Y30H18N120O67", "method": "Quenched from the melt with the learned potential PET-MAD, and partly relaxed in r²SCAN with the channel's inner planes held. The barriers use this stack's line-up, HSE06 edges for the channel, and dielectric-dependent PBE0 edges for the vibrating glass. The channel is two mirrored halves, whose backs are capped with hydrogen and face each other across a gap.", "check_against_measurements": {"summary": "Barriers for holes were compared with 18 photoemission values from three groups, mostly of simple oxides on GaN. A change of insulator within one group's values was 0.63 eV off, against 1.03 eV for predicting no change, but among the metal oxides alone it was hardly better than predicting no change. Barriers for electrons failed the same check (1.6 eV off, no better than no change), and oxynitrides, the interface's own dipole and the other properties are unchecked.", "properties": {"barrier for holes": {"bar": "missed, with an error in a change of 0.63 eV, where 0.5 was allowed and predicting no change gives 1.03", "least_change_taken_as_resolved": "0.65 eV"}}, "failed": {"barrier for electrons": "an error in a change of 1.63 eV, against a bar of 0.50 and 1.60 for predicting no change"}}, "known_limit": "Against 12 measured cases on GaN and SiC, ten of this method's conduction edges were within about 0.8 eV, as often high as low. MgO's was about 3 eV too low, and that of an oxide of Al and Ti 1.5 eV too high. So a change in the barrier for electrons between insulators was no better than predicting none.", "caveats": ["By our own rule, a cell is partly crystallised if its cations' strongest Bragg peak is over half a perfect crystal's. Glassy ones have 0.15 to 0.4 of it, and some lie between.", "The hybrid's gaps of these glasses can miss those of real films by about 2 eV either way. Silica's is 9.9 eV against a measured 8.9 (Afanas'ev and Stesmans, 2000), and MgO's barriers on GaN are 2.3 eV for holes and 0.1 for electrons, against a measured 1.2 and 2.8 (Supardan and colleagues, 2019)."], "quench_ps": 13.8, "partly_crystallised": false, "strongest_bragg_peak_of_the_cations": 0.273, "barriers_ev": {"electrons": 1.947, "holes": 0.054}, "r2scan_gap_at_one_k_point_ev": 1.368, "largest_force_left_ev_angstrom": 0.053, "structure_from_learned_potential": {"lattice_angstrom": [[9.567, 5.524, 0.0], [-9.567, 5.524, 0.0], [0.0, 0.0, 49.274]], "sites_fractional": [["Ga", 0.9975, 0.4996, 0.5697], ["Ga", 0.1749, 0.8448, 0.5678], ["Ga", 0.0017, 0.0036, 0.5712], ["Ga", 0.1693, 0.336, 0.559], ["Ga", 0.3269, 0.6722, 0.5723], ["Ga", 0.3369, 0.176, 0.5685], ["Ga", 0.5031, 0.5073, 0.5714], ["Ga", 0.6693, 0.8371, 0.5703], ["Ga", 0.5042, 0.0112, 0.5722], ["Ga", 0.6645, 0.3434, 0.57], ["Ga", 0.8496, 0.6724, 0.5711], ["Ga", 0.8378, 0.1703, 0.5689], ["N", 0.1642, 0.6696, 0.5565], ["N", 0.3422, 0.0117, 0.5558], ["N", 0.1649, 0.1665, 0.5552], ["N", 0.3357, 0.5084, 0.5574], ["N", 0.4996, 0.8366, 0.5586], ["N", 0.4999, 0.3428, 0.5557], ["N", 0.6751, 0.6713, 0.5585], ["N", 0.8351, 0.0014, 0.5567], ["N", 0.6716, 0.176, 0.5576], ["N", 0.8347, 0.5027, 0.5563], ["N", 0.0053, 0.8418, 0.5563], ["N", 0.0021, 0.3373, 0.5549], ["Ga", 0.1664, 0.6667, 0.517], ["Ga", 0.3354, 0.0015, 0.5166], ["Ga", 0.166, 0.163, 0.5154], ["Ga", 0.3376, 0.5049, 0.5162], ["Ga", 0.5001, 0.8344, 0.518], ["Ga", 0.5004, 0.3348, 0.5167], ["Ga", 0.6688, 0.6675, 0.5179], ["Ga", 0.8337, 0.9996, 0.517], ["Ga", 0.6663, 0.1677, 0.5176], ["Ga", 0.8331, 0.5004, 0.5169], ["Ga", 0.0, 0.8339, 0.5169], ["Ga", 0.9972, 0.3338, 0.5152], ["N", 0.0, 0.5, 0.5037], ["N", 0.1667, 0.8333, 0.5037], ["N", 0.0, 0.0, 0.5037], ["N", 0.1667, 0.3333, 0.5037], ["N", 0.3333, 0.6667, 0.5037], ["N", 0.3333, 0.1667, 0.5037], ["N", 0.5, 0.5, 0.5037], ["N", 0.6667, 0.8333, 0.5037], ["N", 0.5, 0.0, 0.5037], ["N", 0.6667, 0.3333, 0.5037], ["N", 0.8333, 0.6667, 0.5037], ["N", 0.8333, 0.1667, 0.5037], ["Ga", 0.0, 0.5, 0.464], ["Ga", 0.1667, 0.8333, 0.464], ["Ga", 0.0, 0.0, 0.464], ["Ga", 0.1667, 0.3333, 0.464], ["Ga", 0.3333, 0.6667, 0.464], ["Ga", 0.3333, 0.1667, 0.464], ["Ga", 0.5, 0.5, 0.464], ["Ga", 0.6667, 0.8333, 0.464], ["Ga", 0.5, 0.0, 0.464], ["Ga", 0.6667, 0.3333, 0.464], ["Ga", 0.8333, 0.6667, 0.464], ["Ga", 0.8333, 0.1667, 0.464], ["N", 0.1667, 0.6667, 0.451], ["N", 0.3333, 1.0, 0.451], ["N", 0.1667, 0.1667, 0.451], ["N", 0.3333, 0.5, 0.451], ["N", 0.5, 0.8333, 0.451], ["N", 0.5, 0.3333, 0.451], ["N", 0.6667, 0.6667, 0.451], ["N", 0.8333, 1.0, 0.451], ["N", 0.6667, 0.1667, 0.451], ["N", 0.8333, 0.5, 0.451], ["N", 0.0, 0.8333, 0.451], ["N", 1.0, 0.3333, 0.451], ["Ga", 0.1667, 0.6667, 0.4113], ["Ga", 0.3333, 1.0, 0.4113], ["Ga", 0.1667, 0.1667, 0.4113], ["Ga", 0.3333, 0.5, 0.4113], ["Ga", 0.5, 0.8333, 0.4113], ["Ga", 0.5, 0.3333, 0.4113], ["Ga", 0.6667, 0.6667, 0.4113], ["Ga", 0.8333, 1.0, 0.4113], ["Ga", 0.6667, 0.1667, 0.4113], ["Ga", 0.8333, 0.5, 0.4113], ["Ga", 0.0, 0.8333, 0.4113], ["Ga", 1.0, 0.3333, 0.4113], ["N", 0.0, 0.5, 0.3983], ["N", 0.1667, 0.8333, 0.3983], ["N", 0.0, 0.0, 0.3983], ["N", 0.1667, 0.3333, 0.3983], ["N", 0.3333, 0.6667, 0.3983], ["N", 0.3333, 0.1667, 0.3983], ["N", 0.5, 0.5, 0.3983], ["N", 0.6667, 0.8333, 0.3983], ["N", 0.5, 0.0, 0.3983], ["N", 0.6667, 0.3333, 0.3983], ["N", 0.8333, 0.6667, 0.3983], ["N", 0.8333, 0.1667, 0.3983], ["Ga", 0.0, 0.5, 0.3586], ["Ga", 0.1667, 0.8333, 0.3586], ["Ga", 0.0, 0.0, 0.3586], ["Ga", 0.1667, 0.3333, 0.3586], ["Ga", 0.3333, 0.6667, 0.3586], ["Ga", 0.3333, 0.1667, 0.3586], ["Ga", 0.5, 0.5, 0.3586], ["Ga", 0.6667, 0.8333, 0.3586], ["Ga", 0.5, 0.0, 0.3586], ["Ga", 0.6667, 0.3333, 0.3586], ["Ga", 0.8333, 0.6667, 0.3586], ["Ga", 0.8333, 0.1667, 0.3586], ["N", 0.1667, 0.6667, 0.3456], ["N", 0.3333, 1.0, 0.3456], ["N", 0.1667, 0.1667, 0.3456], ["N", 0.3333, 0.5, 0.3456], ["N", 0.5, 0.8333, 0.3456], ["N", 0.5, 0.3333, 0.3456], ["N", 0.6667, 0.6667, 0.3456], ["N", 0.8333, 1.0, 0.3456], ["N", 0.6667, 0.1667, 0.3456], ["N", 0.8333, 0.5, 0.3456], ["N", 0.0, 0.8333, 0.3456], ["N", 1.0, 0.3333, 0.3456], ["H", 0.3333, 1.0, 0.3249], ["H", 0.1667, 0.1667, 0.3249], ["H", 0.3333, 0.5, 0.3249], ["H", 0.5, 0.8333, 0.3249], ["H", 0.6667, 0.6667, 0.3249], ["H", 0.6667, 0.1667, 0.3249], ["H", 0.8333, 0.5, 0.3249], ["H", 0.0, 0.8333, 0.3249], ["H", 1.0, 0.3333, 0.3249], ["Ga", 0.0033, 0.5023, 0.9996], ["Ga", 0.1739, 0.8398, 0.9968], ["Ga", 0.9918, 0.0164, 0.9991], ["Ga", 0.1698, 0.3359, 0.0077], ["Ga", 0.3312, 0.6642, 0.0001], ["Ga", 0.3383, 0.1766, 0.9973], ["Ga", 0.5064, 0.5024, 0.9984], ["Ga", 0.664, 0.8363, 0.9989], ["Ga", 0.5023, 0.002, 0.0058], ["Ga", 0.672, 0.3368, 0.9972], ["Ga", 0.8355, 0.6721, 0.006], ["Ga", 0.8486, 0.1611, 0.9996], ["N", 0.1667, 0.6703, 0.013], ["N", 0.337, 0.0087, 0.0122], ["N", 0.167, 0.1661, 0.0133], ["N", 0.3394, 0.5006, 0.0139], ["N", 0.4962, 0.8319, 0.0136], ["N", 0.5072, 0.3367, 0.0126], ["N", 0.6681, 0.6718, 0.0133], ["N", 0.8248, 0.9923, 0.0158], ["N", 0.6775, 0.1686, 0.0104], ["N", 0.8364, 0.5037, 0.0127], ["N", 0.004, 0.8456, 0.0096], ["N", 0.0011, 0.3351, 0.014], ["Ga", 0.1668, 0.6673, 0.0522], ["Ga", 0.3323, 0.0012, 0.0526], ["Ga", 0.1672, 0.1647, 0.0533], ["Ga", 0.3362, 0.5018, 0.0536], ["Ga", 0.4999, 0.832, 0.0533], ["Ga", 0.5009, 0.3339, 0.0518], ["Ga", 0.6653, 0.6674, 0.0531], ["Ga", 0.832, 0.9985, 0.0539], ["Ga", 0.6697, 0.1687, 0.0524], ["Ga", 0.8334, 0.4989, 0.0529], ["Ga", 0.0025, 0.8366, 0.0522], ["Ga", 0.9986, 0.3336, 0.0538], ["N", 0.0, 0.5, 0.0657], ["N", 0.1667, 0.8333, 0.0657], ["N", 0.0, 0.0, 0.0657], ["N", 0.1667, 0.3333, 0.0657], ["N", 0.3333, 0.6667, 0.0657], ["N", 0.3333, 0.1667, 0.0657], ["N", 0.5, 0.5, 0.0657], ["N", 0.6667, 0.8333, 0.0657], ["N", 0.5, 0.0, 0.0657], ["N", 0.6667, 0.3333, 0.0657], ["N", 0.8333, 0.6667, 0.0657], ["N", 0.8333, 0.1667, 0.0657], ["Ga", 0.0, 0.5, 0.1054], ["Ga", 0.1667, 0.8333, 0.1054], ["Ga", 0.0, 0.0, 0.1054], ["Ga", 0.1667, 0.3333, 0.1054], ["Ga", 0.3333, 0.6667, 0.1054], ["Ga", 0.3333, 0.1667, 0.1054], ["Ga", 0.5, 0.5, 0.1054], ["Ga", 0.6667, 0.8333, 0.1054], ["Ga", 0.5, 0.0, 0.1054], ["Ga", 0.6667, 0.3333, 0.1054], ["Ga", 0.8333, 0.6667, 0.1054], ["Ga", 0.8333, 0.1667, 0.1054], ["N", 0.1667, 0.6667, 0.1184], ["N", 0.3333, 1.0, 0.1184], ["N", 0.1667, 0.1667, 0.1184], ["N", 0.3333, 0.5, 0.1184], ["N", 0.5, 0.8333, 0.1184], ["N", 0.5, 0.3333, 0.1184], ["N", 0.6667, 0.6667, 0.1184], ["N", 0.8333, 1.0, 0.1184], ["N", 0.6667, 0.1667, 0.1184], ["N", 0.8333, 0.5, 0.1184], ["N", 0.0, 0.8333, 0.1184], ["N", 1.0, 0.3333, 0.1184], ["Ga", 0.1667, 0.6667, 0.1581], ["Ga", 0.3333, 1.0, 0.1581], ["Ga", 0.1667, 0.1667, 0.1581], ["Ga", 0.3333, 0.5, 0.1581], ["Ga", 0.5, 0.8333, 0.1581], ["Ga", 0.5, 0.3333, 0.1581], ["Ga", 0.6667, 0.6667, 0.1581], ["Ga", 0.8333, 1.0, 0.1581], ["Ga", 0.6667, 0.1667, 0.1581], ["Ga", 0.8333, 0.5, 0.1581], ["Ga", 0.0, 0.8333, 0.1581], ["Ga", 1.0, 0.3333, 0.1581], ["N", 0.0, 0.5, 0.1711], ["N", 0.1667, 0.8333, 0.1711], ["N", 0.0, 0.0, 0.1711], ["N", 0.1667, 0.3333, 0.1711], ["N", 0.3333, 0.6667, 0.1711], ["N", 0.3333, 0.1667, 0.1711], ["N", 0.5, 0.5, 0.1711], ["N", 0.6667, 0.8333, 0.1711], ["N", 0.5, 0.0, 0.1711], ["N", 0.6667, 0.3333, 0.1711], ["N", 0.8333, 0.6667, 0.1711], ["N", 0.8333, 0.1667, 0.1711], ["Ga", 0.0, 0.5, 0.2108], ["Ga", 0.1667, 0.8333, 0.2108], ["Ga", 0.0, 0.0, 0.2108], ["Ga", 0.1667, 0.3333, 0.2108], ["Ga", 0.3333, 0.6667, 0.2108], ["Ga", 0.3333, 0.1667, 0.2108], ["Ga", 0.5, 0.5, 0.2108], ["Ga", 0.6667, 0.8333, 0.2108], ["Ga", 0.5, 0.0, 0.2108], ["Ga", 0.6667, 0.3333, 0.2108], ["Ga", 0.8333, 0.6667, 0.2108], ["Ga", 0.8333, 0.1667, 0.2108], ["N", 0.1667, 0.6667, 0.2238], ["N", 0.3333, 1.0, 0.2238], ["N", 0.1667, 0.1667, 0.2238], ["N", 0.3333, 0.5, 0.2238], ["N", 0.5, 0.8333, 0.2238], ["N", 0.5, 0.3333, 0.2238], ["N", 0.6667, 0.6667, 0.2238], ["N", 0.8333, 1.0, 0.2238], ["N", 0.6667, 0.1667, 0.2238], ["N", 0.8333, 0.5, 0.2238], ["N", 0.0, 0.8333, 0.2238], ["N", 1.0, 0.3333, 0.2238], ["H", 0.3333, 1.0, 0.2445], ["H", 0.1667, 0.1667, 0.2445], ["H", 0.3333, 0.5, 0.2445], ["H", 0.5, 0.8333, 0.2445], ["H", 0.6667, 0.6667, 0.2445], ["H", 0.6667, 0.1667, 0.2445], ["H", 0.8333, 0.5, 0.2445], ["H", 0.0, 0.8333, 0.2445], ["H", 1.0, 0.3333, 0.2445], ["Y", 0.896, 0.7528, 0.8067], ["Y", 0.6352, 0.2562, 0.8812], ["O", 0.8756, 0.1785, 0.6051], ["O", 0.9659, 0.0797, 0.9046], ["O", 0.5208, 0.0477, 0.8604], ["O", 0.64, 0.3638, 0.6065], ["O", 0.0842, 0.4203, 0.9034], ["O", 0.6161, 0.5255, 0.6611], ["Y", 0.6, 0.6735, 0.6911], ["O", 0.2604, 0.7609, 0.7221], ["O", 0.3454, 0.9914, 0.8014], ["Ba", 0.3054, 0.928, 0.8943], ["O", 0.4046, 0.5312, 0.7114], ["Y", 0.7948, 0.0356, 0.6953], ["O", 0.7509, 0.5066, 0.7974], ["O", 0.1063, 0.4057, 0.7173], ["Y", 0.9454, 0.2561, 0.8733], ["O", 0.8381, 0.0461, 0.8519], ["O", 0.2577, 0.6773, 0.7844], ["Y", 0.8988, 0.1086, 0.8089], ["O", 0.0879, 0.8609, 0.8686], ["Y", 0.9157, 0.6315, 0.8707], ["Y", 0.2308, 0.7791, 0.8194], ["Y", 0.5208, 0.1422, 0.823], ["O", 0.9675, 0.0406, 0.7219], ["O", 0.706, 0.1897, 0.8019], ["O", 0.6587, 0.8653, 0.963], ["Ba", 0.7369, 0.2469, 0.6327], ["O", 0.0071, 0.7934, 0.7644], ["O", 0.7773, 0.688, 0.8468], ["Ba", 0.5749, 0.0332, 0.756], ["O", 0.203, 0.8414, 0.9613], ["O", 0.2992, 0.6697, 0.6098], ["O", 0.6546, 0.8306, 0.9069], ["O", 0.4426, 0.4378, 0.7864], ["O", 0.1017, 0.5364, 0.6626], ["O", 0.5336, 0.3225, 0.8447], ["O", 0.3998, 0.4681, 0.9099], ["Y", 0.7821, 0.0157, 0.9278], ["Y", 0.9445, 0.3916, 0.6928], ["Ba", 0.1563, 0.2654, 0.9332], ["O", 0.5003, 0.5285, 0.6087], ["O", 0.7324, 0.675, 0.7247], ["Y", 0.4983, 0.8401, 0.6303], ["O", 0.5214, 0.0259, 0.6091], ["Ba", 0.4602, 0.6387, 0.7596], ["O", 0.0874, 0.2286, 0.7802], ["O", 0.3295, 0.6328, 0.9645], ["O", 0.9656, 0.4331, 0.7713], ["O", 0.7995, 0.837, 0.6635], ["Ba", 0.2079, 0.0795, 0.7732], ["Y", 0.5047, 0.6788, 0.9355], ["O", 0.1996, 0.8676, 0.6042], ["Y", 0.4778, 0.3501, 0.6328], ["Y", 0.1935, 0.0191, 0.6304], ["O", 0.8902, 0.6792, 0.6083], ["Ba", 0.23, 0.4439, 0.8097], ["O", 0.702, 0.4436, 0.907], ["Y", 0.0906, 0.647, 0.7531], ["O", 0.6782, 0.8404, 0.609], ["O", 0.1639, 0.2379, 0.8657], ["Y", 0.8132, 0.8684, 0.7504], ["O", 0.7707, 0.2, 0.9088], ["O", 0.4462, 0.7239, 0.6683], ["Ba", 0.9758, 0.784, 0.6991], ["O", 0.0152, 0.0133, 0.6091], ["Y", 0.8623, 0.4173, 0.928], ["O", 0.6434, 0.8677, 0.7228], ["Y", 0.0129, 0.0066, 0.8631], ["O", 0.6641, 0.0096, 0.6572], ["O", 0.9914, 0.476, 0.6066], ["O", 0.544, 0.5367, 0.9627], ["Y", 0.7171, 0.6741, 0.6284], ["O", 0.9478, 0.1222, 0.9713], ["Ba", 0.1382, 0.3846, 0.6263], ["O", 0.43, 0.2077, 0.9014], ["O", 0.3814, 0.137, 0.7299], ["O", 0.4277, 0.5279, 0.85], ["O", 0.0081, 0.6466, 0.8258], ["O", 0.9937, 0.3145, 0.8298], ["Y", 0.3833, 0.3373, 0.873], ["O", 0.1512, 0.8485, 0.6598], ["Y", 0.9653, 0.2561, 0.7501], ["Y", 0.8545, 0.0212, 0.6341], ["O", 0.0022, 0.9804, 0.8165], ["O", 0.6841, 0.3427, 0.9607], ["O", 0.8387, 0.3946, 0.8611], ["O", 0.785, 0.2046, 0.717], ["O", 0.9519, 0.2037, 0.6643], ["Y", 0.5881, 0.5214, 0.8199], ["O", 0.3204, 0.2023, 0.6046], ["O", 0.7043, 0.7444, 0.7882], ["O", 0.9334, 0.5499, 0.717], ["O", 0.3496, 0.7181, 0.9114], ["O", 0.303, 0.7115, 0.8521], ["Y", 0.0974, 0.6785, 0.628], ["O", 0.3357, 0.2196, 0.9623], ["O", 0.0066, 0.6277, 0.9113], ["O", 0.8, 0.0474, 0.7683], ["Ba", 0.599, 0.8303, 0.8585], ["Y", 0.5225, 0.3637, 0.9362], ["Y", 0.2714, 0.6138, 0.6952], ["O", 0.331, 0.1811, 0.6616], ["Ba", 0.3838, 0.9966, 0.6918], ["O", 0.0061, 0.4809, 0.9634], ["Y", 0.2787, 0.5569, 0.8816], ["Ba", 0.6953, 0.4546, 0.7477], ["Y", 0.8744, 0.4142, 0.8134], ["Y", 0.1741, 0.6606, 0.94], ["Ba", 0.2554, 0.2597, 0.7061]]}, "structure_after_r2scan": {"lattice_angstrom": [[9.567, 5.524, 0.0], [-9.567, 5.524, 0.0], [0.0, 0.0, 49.274]], "sites_fractional": [["Ga", 0.9938, 0.4946, 0.5695], ["Ga", 0.1709, 0.8387, 0.568], ["Ga", 0.998, 0.9984, 0.5709], ["Ga", 0.1669, 0.3319, 0.5594], ["Ga", 0.3226, 0.6662, 0.572], ["Ga", 0.3329, 0.17, 0.5686], ["Ga", 0.4995, 0.5016, 0.5711], ["Ga", 0.6651, 0.8314, 0.5702], ["Ga", 0.5001, 0.0041, 0.5722], ["Ga", 0.6612, 0.337, 0.5702], ["Ga", 0.8453, 0.6674, 0.5709], ["Ga", 0.8338, 0.165, 0.5694], ["N", 0.1607, 0.6647, 0.5562], ["N", 0.3383, 0.0061, 0.556], ["N", 0.1617, 0.1622, 0.5551], ["N", 0.3333, 0.5041, 0.557], ["N", 0.4959, 0.831, 0.5583], ["N", 0.4965, 0.3372, 0.5557], ["N", 0.6715, 0.6664, 0.5581], ["N", 0.8315, 0.9968, 0.5567], ["N", 0.668, 0.1703, 0.5575], ["N", 0.8308, 0.4978, 0.5562], ["N", 0.0021, 0.8369, 0.5562], ["N", 0.9989, 0.3318, 0.5551], ["Ga", 0.166, 0.6663, 0.5171], ["Ga", 0.335, 0.0008, 0.5169], ["Ga", 0.1658, 0.1628, 0.5156], ["Ga", 0.3371, 0.5043, 0.5164], ["Ga", 0.4995, 0.8337, 0.5181], ["Ga", 0.5002, 0.3342, 0.5168], ["Ga", 0.6684, 0.6669, 0.5179], ["Ga", 0.8332, 0.9991, 0.5172], ["Ga", 0.6659, 0.167, 0.5178], ["Ga", 0.8324, 0.4999, 0.5171], ["Ga", 0.9997, 0.8333, 0.517], ["Ga", 0.997, 0.3333, 0.5156], ["N", 0.0, 0.5, 0.5037], ["N", 0.1667, 0.8333, 0.5037], ["N", 0.0, 0.0, 0.5037], ["N", 0.1667, 0.3333, 0.5037], ["N", 0.3333, 0.6667, 0.5037], ["N", 0.3333, 0.1667, 0.5037], ["N", 0.5, 0.5, 0.5037], ["N", 0.6667, 0.8333, 0.5037], ["N", 0.5, 0.0, 0.5037], ["N", 0.6667, 0.3333, 0.5037], ["N", 0.8333, 0.6667, 0.5037], ["N", 0.8333, 0.1667, 0.5037], ["Ga", 0.0, 0.5, 0.464], ["Ga", 0.1667, 0.8333, 0.464], ["Ga", 0.0, 0.0, 0.464], ["Ga", 0.1667, 0.3333, 0.464], ["Ga", 0.3333, 0.6667, 0.464], ["Ga", 0.3333, 0.1667, 0.464], ["Ga", 0.5, 0.5, 0.464], ["Ga", 0.6667, 0.8333, 0.464], ["Ga", 0.5, 0.0, 0.464], ["Ga", 0.6667, 0.3333, 0.464], ["Ga", 0.8333, 0.6667, 0.464], ["Ga", 0.8333, 0.1667, 0.464], ["N", 0.1667, 0.6667, 0.451], ["N", 0.3333, 1.0, 0.451], ["N", 0.1667, 0.1667, 0.451], ["N", 0.3333, 0.5, 0.451], ["N", 0.5, 0.8333, 0.451], ["N", 0.5, 0.3333, 0.451], ["N", 0.6667, 0.6667, 0.451], ["N", 0.8333, 1.0, 0.451], ["N", 0.6667, 0.1667, 0.451], ["N", 0.8333, 0.5, 0.451], ["N", 0.0, 0.8333, 0.451], ["N", 1.0, 0.3333, 0.451], ["Ga", 0.1667, 0.6667, 0.4113], ["Ga", 0.3333, 1.0, 0.4113], ["Ga", 0.1667, 0.1667, 0.4113], ["Ga", 0.3333, 0.5, 0.4113], ["Ga", 0.5, 0.8333, 0.4113], ["Ga", 0.5, 0.3333, 0.4113], ["Ga", 0.6667, 0.6667, 0.4113], ["Ga", 0.8333, 1.0, 0.4113], ["Ga", 0.6667, 0.1667, 0.4113], ["Ga", 0.8333, 0.5, 0.4113], ["Ga", 0.0, 0.8333, 0.4113], ["Ga", 1.0, 0.3333, 0.4113], ["N", 0.0, 0.5, 0.3983], ["N", 0.1667, 0.8333, 0.3983], ["N", 0.0, 0.0, 0.3983], ["N", 0.1667, 0.3333, 0.3983], ["N", 0.3333, 0.6667, 0.3983], ["N", 0.3333, 0.1667, 0.3983], ["N", 0.5, 0.5, 0.3983], ["N", 0.6667, 0.8333, 0.3983], ["N", 0.5, 0.0, 0.3983], ["N", 0.6667, 0.3333, 0.3983], ["N", 0.8333, 0.6667, 0.3983], ["N", 0.8333, 0.1667, 0.3983], ["Ga", 0.0, 0.5, 0.3586], ["Ga", 0.1667, 0.8333, 0.3586], ["Ga", 0.0, 0.0, 0.3586], ["Ga", 0.1667, 0.3333, 0.3586], ["Ga", 0.3333, 0.6667, 0.3586], ["Ga", 0.3333, 0.1667, 0.3586], ["Ga", 0.5, 0.5, 0.3586], ["Ga", 0.6667, 0.8333, 0.3586], ["Ga", 0.5, 0.0, 0.3586], ["Ga", 0.6667, 0.3333, 0.3586], ["Ga", 0.8333, 0.6667, 0.3586], ["Ga", 0.8333, 0.1667, 0.3586], ["N", 0.1667, 0.6667, 0.3456], ["N", 0.3333, 1.0, 0.3456], ["N", 0.1667, 0.1667, 0.3456], ["N", 0.3333, 0.5, 0.3456], ["N", 0.5, 0.8333, 0.3456], ["N", 0.5, 0.3333, 0.3456], ["N", 0.6667, 0.6667, 0.3456], ["N", 0.8333, 1.0, 0.3456], ["N", 0.6667, 0.1667, 0.3456], ["N", 0.8333, 0.5, 0.3456], ["N", 0.0, 0.8333, 0.3456], ["N", 1.0, 0.3333, 0.3456], ["H", 0.3333, 1.0, 0.3249], ["H", 0.1667, 0.1667, 0.3249], ["H", 0.3333, 0.5, 0.3249], ["H", 0.5, 0.8333, 0.3249], ["H", 0.6667, 0.6667, 0.3249], ["H", 0.6667, 0.1667, 0.3249], ["H", 0.8333, 0.5, 0.3249], ["H", 0.0, 0.8333, 0.3249], ["H", 1.0, 0.3333, 0.3249], ["Ga", 0.0002, 0.4975, 0.9991], ["Ga", 0.1704, 0.8358, 0.9969], ["Ga", 0.9918, 0.0135, 0.9991], ["Ga", 0.1684, 0.3327, 0.0055], ["Ga", 0.3299, 0.6611, 0.0004], ["Ga", 0.3372, 0.1724, 0.9972], ["Ga", 0.5053, 0.4973, 0.9978], ["Ga", 0.6625, 0.832, 0.9984], ["Ga", 0.5021, 0.9996, 0.0054], ["Ga", 0.6698, 0.3313, 0.9963], ["Ga", 0.8332, 0.6685, 0.0053], ["Ga", 0.8487, 0.1587, 0.999], ["N", 0.1641, 0.6664, 0.013], ["N", 0.3357, 0.004, 0.0121], ["N", 0.1669, 0.1644, 0.0133], ["N", 0.3384, 0.4967, 0.0135], ["N", 0.4958, 0.8297, 0.0134], ["N", 0.5065, 0.3328, 0.0125], ["N", 0.666, 0.6677, 0.013], ["N", 0.8234, 0.9894, 0.0154], ["N", 0.677, 0.1654, 0.0108], ["N", 0.8339, 0.5002, 0.0123], ["N", 0.0016, 0.8422, 0.0102], ["N", 0.0009, 0.3324, 0.0138], ["Ga", 0.1662, 0.6668, 0.052], ["Ga", 0.3322, 0.0009, 0.0523], ["Ga", 0.1672, 0.1653, 0.0529], ["Ga", 0.3355, 0.5004, 0.053], ["Ga", 0.4999, 0.8319, 0.053], ["Ga", 0.501, 0.3335, 0.0515], ["Ga", 0.665, 0.667, 0.0527], ["Ga", 0.8317, 0.9984, 0.0535], ["Ga", 0.6699, 0.1684, 0.052], ["Ga", 0.8329, 0.4984, 0.0525], ["Ga", 0.0019, 0.8363, 0.0519], ["Ga", 0.9992, 0.3334, 0.0533], ["N", 0.0, 0.5, 0.0657], ["N", 0.1667, 0.8333, 0.0657], ["N", 0.0, 0.0, 0.0657], ["N", 0.1667, 0.3333, 0.0657], ["N", 0.3333, 0.6667, 0.0657], ["N", 0.3333, 0.1667, 0.0657], ["N", 0.5, 0.5, 0.0657], ["N", 0.6667, 0.8333, 0.0657], ["N", 0.5, 0.0, 0.0657], ["N", 0.6667, 0.3333, 0.0657], ["N", 0.8333, 0.6667, 0.0657], ["N", 0.8333, 0.1667, 0.0657], ["Ga", 0.0, 0.5, 0.1054], ["Ga", 0.1667, 0.8333, 0.1054], ["Ga", 0.0, 0.0, 0.1054], ["Ga", 0.1667, 0.3333, 0.1054], ["Ga", 0.3333, 0.6667, 0.1054], ["Ga", 0.3333, 0.1667, 0.1054], ["Ga", 0.5, 0.5, 0.1054], ["Ga", 0.6667, 0.8333, 0.1054], ["Ga", 0.5, 0.0, 0.1054], ["Ga", 0.6667, 0.3333, 0.1054], ["Ga", 0.8333, 0.6667, 0.1054], ["Ga", 0.8333, 0.1667, 0.1054], ["N", 0.1667, 0.6667, 0.1184], ["N", 0.3333, 1.0, 0.1184], ["N", 0.1667, 0.1667, 0.1184], ["N", 0.3333, 0.5, 0.1184], ["N", 0.5, 0.8333, 0.1184], ["N", 0.5, 0.3333, 0.1184], ["N", 0.6667, 0.6667, 0.1184], ["N", 0.8333, 1.0, 0.1184], ["N", 0.6667, 0.1667, 0.1184], ["N", 0.8333, 0.5, 0.1184], ["N", 0.0, 0.8333, 0.1184], ["N", 1.0, 0.3333, 0.1184], ["Ga", 0.1667, 0.6667, 0.1581], ["Ga", 0.3333, 1.0, 0.1581], ["Ga", 0.1667, 0.1667, 0.1581], ["Ga", 0.3333, 0.5, 0.1581], ["Ga", 0.5, 0.8333, 0.1581], ["Ga", 0.5, 0.3333, 0.1581], ["Ga", 0.6667, 0.6667, 0.1581], ["Ga", 0.8333, 1.0, 0.1581], ["Ga", 0.6667, 0.1667, 0.1581], ["Ga", 0.8333, 0.5, 0.1581], ["Ga", 0.0, 0.8333, 0.1581], ["Ga", 1.0, 0.3333, 0.1581], ["N", 0.0, 0.5, 0.1711], ["N", 0.1667, 0.8333, 0.1711], ["N", 0.0, 0.0, 0.1711], ["N", 0.1667, 0.3333, 0.1711], ["N", 0.3333, 0.6667, 0.1711], ["N", 0.3333, 0.1667, 0.1711], ["N", 0.5, 0.5, 0.1711], ["N", 0.6667, 0.8333, 0.1711], ["N", 0.5, 0.0, 0.1711], ["N", 0.6667, 0.3333, 0.1711], ["N", 0.8333, 0.6667, 0.1711], ["N", 0.8333, 0.1667, 0.1711], ["Ga", 0.0, 0.5, 0.2108], ["Ga", 0.1667, 0.8333, 0.2108], ["Ga", 0.0, 0.0, 0.2108], ["Ga", 0.1667, 0.3333, 0.2108], ["Ga", 0.3333, 0.6667, 0.2108], ["Ga", 0.3333, 0.1667, 0.2108], ["Ga", 0.5, 0.5, 0.2108], ["Ga", 0.6667, 0.8333, 0.2108], ["Ga", 0.5, 0.0, 0.2108], ["Ga", 0.6667, 0.3333, 0.2108], ["Ga", 0.8333, 0.6667, 0.2108], ["Ga", 0.8333, 0.1667, 0.2108], ["N", 0.1667, 0.6667, 0.2238], ["N", 0.3333, 1.0, 0.2238], ["N", 0.1667, 0.1667, 0.2238], ["N", 0.3333, 0.5, 0.2238], ["N", 0.5, 0.8333, 0.2238], ["N", 0.5, 0.3333, 0.2238], ["N", 0.6667, 0.6667, 0.2238], ["N", 0.8333, 1.0, 0.2238], ["N", 0.6667, 0.1667, 0.2238], ["N", 0.8333, 0.5, 0.2238], ["N", 0.0, 0.8333, 0.2238], ["N", 1.0, 0.3333, 0.2238], ["H", 0.3333, 1.0, 0.2445], ["H", 0.1667, 0.1667, 0.2445], ["H", 0.3333, 0.5, 0.2445], ["H", 0.5, 0.8333, 0.2445], ["H", 0.6667, 0.6667, 0.2445], ["H", 0.6667, 0.1667, 0.2445], ["H", 0.8333, 0.5, 0.2445], ["H", 0.0, 0.8333, 0.2445], ["H", 1.0, 0.3333, 0.2445], ["Y", 0.8806, 0.7088, 0.8051], ["Y", 0.6197, 0.2249, 0.8799], ["O", 0.8646, 0.167, 0.6056], ["O", 0.941, 0.0231, 0.9034], ["O", 0.5092, 0.0223, 0.857], ["O", 0.6313, 0.3461, 0.6065], ["O", 0.0605, 0.3657, 0.9013], ["O", 0.6103, 0.5057, 0.6603], ["Y", 0.5834, 0.6422, 0.6913], ["O", 0.2389, 0.7265, 0.7208], ["O", 0.3262, 0.9456, 0.7989], ["Ba", 0.2993, 0.891, 0.8898], ["O", 0.3852, 0.4944, 0.7096], ["Y", 0.7745, 0.9997, 0.6947], ["O", 0.734, 0.4755, 0.7973], ["O", 0.0896, 0.3798, 0.7185], ["Y", 0.9217, 0.2093, 0.8705], ["O", 0.8208, 0.9982, 0.8502], ["O", 0.2416, 0.6327, 0.7837], ["Y", 0.892, 0.0562, 0.8076], ["O", 0.0755, 0.8171, 0.8668], ["Y", 0.904, 0.5916, 0.8688], ["Y", 0.212, 0.7374, 0.818], ["Y", 0.4869, 0.1138, 0.8208], ["O", 0.942, 0.001, 0.7221], ["O", 0.657, 0.1735, 0.7953], ["O", 0.6519, 0.8475, 0.9623], ["Ba", 0.7219, 0.2282, 0.6344], ["O", 0.9932, 0.7464, 0.7636], ["O", 0.7685, 0.6556, 0.8465], ["Ba", 0.5429, 0.9951, 0.7563], ["O", 0.1831, 0.8319, 0.9611], ["O", 0.2905, 0.6562, 0.6091], ["O", 0.6218, 0.8012, 0.9056], ["O", 0.4272, 0.402, 0.7867], ["O", 0.0828, 0.5104, 0.6627], ["O", 0.5158, 0.2946, 0.8449], ["O", 0.3843, 0.4414, 0.9095], ["Y", 0.7626, 0.9822, 0.9256], ["Y", 0.9276, 0.3583, 0.6934], ["Ba", 0.1438, 0.2109, 0.9289], ["O", 0.4942, 0.5146, 0.6083], ["O", 0.7103, 0.6375, 0.7249], ["Y", 0.4881, 0.8215, 0.6306], ["O", 0.5132, 0.0088, 0.6089], ["Ba", 0.4393, 0.594, 0.759], ["O", 0.0705, 0.1818, 0.778], ["O", 0.3214, 0.628, 0.9649], ["O", 0.9457, 0.3899, 0.7711], ["O", 0.7801, 0.8184, 0.6634], ["Ba", 0.1815, 0.025, 0.7705], ["Y", 0.4843, 0.6518, 0.9351], ["O", 0.1891, 0.8531, 0.6045], ["Y", 0.4678, 0.3337, 0.6325], ["Y", 0.1811, 0.0031, 0.6308], ["O", 0.8809, 0.6694, 0.608], ["Ba", 0.2061, 0.3959, 0.8089], ["O", 0.7011, 0.4152, 0.906], ["Y", 0.0733, 0.6, 0.7523], ["O", 0.6686, 0.8266, 0.6084], ["O", 0.1441, 0.186, 0.8645], ["Y", 0.7829, 0.8313, 0.7498], ["O", 0.7534, 0.1627, 0.9067], ["O", 0.4302, 0.6937, 0.6673], ["Ba", 0.9624, 0.7501, 0.7014], ["O", 0.006, 0.0026, 0.6087], ["Y", 0.8606, 0.3839, 0.9256], ["O", 0.6216, 0.8307, 0.7216], ["Y", 0.991, 0.9545, 0.8624], ["O", 0.6479, 0.9903, 0.6571], ["O", 0.9837, 0.4658, 0.606], ["O", 0.5424, 0.5215, 0.962], ["Y", 0.7068, 0.6593, 0.6287], ["O", 0.9526, 0.121, 0.9712], ["Ba", 0.1247, 0.3678, 0.6268], ["O", 0.4194, 0.1849, 0.9014], ["O", 0.3595, 0.0988, 0.7282], ["O", 0.4032, 0.4928, 0.8494], ["O", 0.9904, 0.6008, 0.8245], ["O", 0.9634, 0.261, 0.8269], ["Y", 0.3642, 0.3057, 0.8724], ["O", 0.1368, 0.8304, 0.6599], ["Y", 0.941, 0.2132, 0.7499], ["Y", 0.8435, 0.0049, 0.6339], ["O", 0.9961, 0.9361, 0.8153], ["O", 0.6768, 0.3191, 0.9601], ["O", 0.8227, 0.3526, 0.8594], ["O", 0.7697, 0.1707, 0.7163], ["O", 0.941, 0.1775, 0.6647], ["Y", 0.573, 0.492, 0.8198], ["O", 0.3086, 0.1871, 0.6045], ["O", 0.6883, 0.712, 0.7887], ["O", 0.9104, 0.5115, 0.7171], ["O", 0.3246, 0.6835, 0.9118], ["O", 0.2861, 0.684, 0.8528], ["Y", 0.0862, 0.6631, 0.6284], ["O", 0.3334, 0.2081, 0.9621], ["O", 0.005, 0.591, 0.909], ["O", 0.775, 0.0105, 0.7694], ["Ba", 0.5791, 0.7919, 0.8561], ["Y", 0.52, 0.3455, 0.9348], ["Y", 0.2553, 0.5825, 0.6946], ["O", 0.3234, 0.1634, 0.6608], ["Ba", 0.3711, 0.966, 0.6906], ["O", 0.9948, 0.4697, 0.963], ["Y", 0.2558, 0.5246, 0.8821], ["Ba", 0.6773, 0.4126, 0.7483], ["Y", 0.8476, 0.3686, 0.8117], ["Y", 0.1609, 0.6512, 0.9409], ["Ba", 0.2336, 0.2233, 0.7061]]}, "definitions": "The barrier for holes is the channel's valence edge less the insulator's, and that for electrons is the insulator's conduction edge less the channel's. By our own rule, the glass's valence edge passes over one filled level for every 20 anions, which in oxides usually puts it 0.2 to 0.7 eV under the highest, and with nitrogen can put it further. Its conduction edge passes over up to as many empty levels that are spread over fewer than ten atoms.", "run_times": ["r²SCAN and HSE06 on the channel's crystal (4 atoms): 11 s on 16 vCPUs (Intel Xeon).", "melt, quench and vibrations of the glass with PET-MAD, 6 runs (94 atoms): 1,695 to 3,672 s each on 4 vCPUs (AMD EPYC).", "r²SCAN relaxation of the glass in the DFT code, 6 runs (94 atoms): 184 to 677 s each on 16 vCPUs (Intel Xeon).", "levels of the glass in the DFT code, once with HSE06 and twice with dielectric-dependent PBE0, 6 runs (94 atoms): 364 to 770 s each on 16 vCPUs (Intel Xeon).", "melt and quench of the insulator on the channel with PET-MAD, 10 runs (278 atoms): 1,029 to 1,804 s each on 16 vCPUs (AMD EPYC).", "r²SCAN relaxation of the stack in the DFT code, 10 runs (368 atoms): 343 to 2,339 s each on 16 vCPUs (Intel Xeon)."]}